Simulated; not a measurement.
{"formula": "CaMgSi", "space_group": "P-62m", "property": "orbital make-up of the electronic states", "method": {"name": "r²SCAN, with Löwdin's projections of the states", "program": "our DFT code", "known_error": "In our tests on 61 crystals, our DFT code and VASP agreed within 0.05 eV on a centre and 1 point on a share nine times in ten, but another choice of orbitals often changes a share by 10 to 60% of itself, and typically moves a centre by 0.1 eV, or by 0.3 for an early metal's d and 0.7 for a metal's p."}, "notes": ["Our DFT code projects the states on free atoms' orbitals, made orthogonal by Löwdin's method, and our own script averages over energy, so counts and shares are approximate.", "A shell's centre is the mean energy of the middle 80% of its filled states, over all its element's atoms, and its marks are the means around their 10% and 90% points. Its count includes its share of the bonds, so a formally empty shell has one too.", "Energies are from the valence-band top, and states are counted down to −17 eV. A shell may have gaps between its marks, so its centre is a mean and needn't be a level. Weight in a distant band can pull a mark far out, and the centre too.", "The shares of the highest filled and the lowest empty state are means over any states that are degenerate with them. Those within 0.3 eV can differ, since a flatter band nearby can outweigh that state.", "The empty d shell of Ca is projected on for the shares, and not for the counts.", "The d shell of Ca is wide enough to take in part of the neighbours' states, so its weight in the filled states can be too high."], "caution": "Some of these results are doubtful; see the notes after them.", "structure": {"cell": {"a": 7.273, "c": 4.456}, "sites": [["Ca", "3f", 0.4235, 0, 0], ["Mg", "3g", 0.7486, 0, 0.5], ["Si", "1a", 0, 0, 0], ["Si", "2d", "1/3", "2/3", 0.5]], "relaxed_in": "r²SCAN", "starting_structure": "a calculated one from the Open Quantum Materials Database"}, "values": {"filled_shells": {"Si 3p": {"electrons_per_atom": 4.4, "centre_eV": -1.98, "lower_mark_eV": -3.8, "upper_mark_eV": -0.8}}, "shares_within_0.3_eV_of_the_valence_band_top_percent": {"Si 3p": 78, "Ca 3d": 17, "the rest": 5}, "shares_within_0.3_eV_of_the_conduction_band_bottom_percent": {"Ca 3d": 43, "Si 3p": 6, "the rest": 51}, "shares_of_the_highest_filled_state_percent": {"Si 3p": 86, "Ca 3d": 10, "the rest": 4}, "shares_of_the_lowest_empty_state_percent": {"Ca 3d": 44, "the rest": 56}}, "ground_state": {"method": "r²SCAN", "program": "our DFT code", "energy_above_hull_meV_per_atom": 13, "magnetic_order": "none"}, "notes_on_the_results": {"notes": ["The rest of the states lies in shells that aren't named, such as most elements' outer s, or in no orbital, as between the atoms. At the conduction-band bottom it is so large that the named shells are a poor description. Most metals' empty p shells aren't projected on, so their neighbours' counts and shares take in part of that weight.", "The remaining notes are on the crystal's structure and ground state.", "The crystal lies 13 meV per atom above another structure of this formula, a measured one (COD 4000954) in space group Pnma.", "In r²SCAN, a gap as narrow as this crystal's is often half the real one, or less."]}, "run_times": {"this_property": ["Our DFT code, r²SCAN single point with density of states, 2 runs (9 atoms, 175 k-points, 1,053-point k-mesh for the density of states): 11 s each on 16 vCPUs (AMD EPYC).", "Of these, the runs added for the analysis of the shells (methods run: r²SCAN) used 2.9 vCPU-minutes.", "Of these, the runs added for the analysis of the band edges (methods run: r²SCAN) used 2.9 vCPU-minutes.", "A calculation may also rest on runs that weren't added for it."]}}